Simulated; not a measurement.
{"formula": "WOCl4", "space_group": "I4", "property": "relaxed structure and ground state", "method": {"name": "r²SCAN+D4", "program": "dft", "in_general": "The crystal is relaxed with density functional theory in a plane-wave PAW code, using r²SCAN+D4, with spin. That is r²SCAN, a meta-GGA functional, with the D4 correction for dispersion forces. DFT starts from a learned potential's guess (PET-MAD or PET-OMat) where that lies near the starting structure, and from the starting structure too where the guess goes far. A few collinear magnetic orders are tried wherever a moment survives, and the relaxation keeps the starting symmetry unless such an order lowers it. All this is at 0 K, for perfectly ordered crystals, without zero-point energy, spin–orbit coupling or a Hubbard U. D4 adds an attraction between pairs of atoms, whose strength goes by their elements, their numbers of neighbours and their estimated charges, and a term for triples. For many elements the pairs' strength can change abruptly with the number of neighbours, which put steps of up to 40 meV per atom in the energies of their measured crystals as we scaled the cells. Such steps turned up with Be, Na, Mg, K, Ca, Cr, Mn, Fe, Co, Ni, Rb, Sr, Tc, Ru, Pd, In, Sn, Cs, Ba, Eu, Re, Os, Tl and Pb, though seldom with some of them. Smaller ones, of up to about 7 meV per atom, also turned up with some of the other elements, most often Mo and W."}, "structure": {"cell": {"a": 8.541, "c": 3.916}, "sites": [["W", "2a", 0, 0, 0], ["O", "2a", 0, 0, 0.4413], ["Cl", "8c", 0.0683, 0.7428, 0.9242]], "relaxed_in": "r²SCAN+D4", "starting_structure": "a measured one from the Crystallography Open Database", "before_relaxation": {"space_group": "I4", "cell": {"a": 8.48, "c": 3.995}, "sites": [["W", "2a", 0, 0, 0], ["O", "2a", 0, 0, 0.455], ["Cl", "8c", 0.0669, 0.7416, 0.9211]]}}, "values": {"volume_Å3_per_atom": 23.81, "density_g_per_cm3": 3.97, "formation_energy_eV_per_atom": -1.43, "band_gap_eV": 2.14, "least_direct_gap_eV": 2.31, "magnetic_order": "none"}, "measured": ["Measured at an unlisted temperature: a = 8.480 Å and c = 3.995 Å (Hess and Hartung, Zeitschrift für anorganische und allgemeine Chemie 344, 157, 1966; COD 1537407). The relaxed volume is 0.6% smaller. In the measured cell, the relaxed fractional coordinates put every atom within 0.06 Å of its measured place."], "notes_on_the_results": {"notes": ["Relaxed WOCl₄: space group I4, 6 atoms in the primitive cell, 23.81 Å³ per atom, 3.97 g/cm³", "Neighbours: W has 2 O at 1.73 and 2.19 Å and 4 Cl at 2.29 Å [WO₂Cl₄ octahedron, uneven bonds, angles 83 to 97°]. O has 2 W at 1.73 and 2.19 Å (180° apart). Cl has 1 W at 2.29 Å. The shortest W–W distance is 3.92 Å.", "The strongest bonds, judged by their lengths, form chains, and the shortest contact between those is Cl–Cl at 3.62 Å.", "Formation energy: −1.430 eV per atom, from bcc W (space group Im-3m), O₂ molecules and Cl₂ molecules.", "Magnetism: no moments survive from a start with parallel spins.", "Band gap (r²SCAN+D4): 2.14 eV, indirect, from a point near k = (0.03, 0.71, 0) to Γ. The least direct gap is 2.31 eV, at a point near k = (0.07, 0.07, 0). Here k is in the reciprocal axes of the conventional cell."]}, "run_times": {"this_calculation": ["r²SCAN+D4 single point (6 atoms, 81 k-points, spin-polarised): 11 s on 4 vCPUs (AMD EPYC).", "r²SCAN+D4 relaxation (6 atoms, 81 k-points, 10 steps): 22 s on 4 vCPUs (AMD EPYC).", "r²SCAN+D4 relaxation (6 atoms, 320 k-points, 2 steps): 5 s on 16 vCPUs (AMD EPYC).", "r²SCAN+D4 single point with band energies, 3 runs (6 atoms, 81 k-points): from 3 s (bands at 13 k-points) to 10 s (bands at 80 k-points) on 4 vCPUs (AMD EPYC), summing to 16 s.", "Together these used 4.6 vCPU-minutes."]}}